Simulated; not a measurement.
{"formula": "Ni2V3W(PO4)6", "space_group": "P1", "property": "orbital make-up of the electronic states", "method": {"name": "r²SCAN+U (U = 2.4 eV on Ni, 1 eV on V and 3 eV on W), with Löwdin's projections of the states", "program": "our DFT code", "known_error": "In our tests on eleven compounds of Cr to Ni, VASP's U, which acts on other orbitals than our DFT code's, gave the d states 1 to 9 points more of the valence edge, in one made the lowest empty state another band's, and moved the d states' centre up by up to 0.4 eV and the anion's p down by up to 0.6 in the five where those were compared, while another choice of orbitals often changes a share by 10 to 60% of itself."}, "notes": ["Our DFT code projects the states on free atoms' orbitals, made orthogonal by Löwdin's method, and our own script averages over energy, so counts and shares are approximate.", "A shell's centre is the mean energy of the middle 80% of its filled states, over all its element's atoms, and its marks are the means around their 10% and 90% points. Its count includes its share of the bonds, so a formally empty shell has one too.", "What a shell has below the lowest energy that is counted, as in the 2s bands of N, O and F, is left out, so its count can be short.", "Energies are from the valence-band top, and states are counted down to −12 eV. A shell may have gaps between its marks, so its centre is a mean and needn't be a level. Weight in a distant band can pull a mark far out, and the centre too.", "The U lowers the filled states of the shell that it acts on and raises the empty ones, so these figures depend on its size.", "The shares of the highest filled and the lowest empty state are means over any states that are degenerate with them. Those within 0.3 eV can differ, since a flatter band nearby can outweigh that state.", "The rest of the states lies in shells that aren't named, such as most elements' outer s, or in no orbital, as between the atoms. Most metals' empty p shells aren't projected on, so their neighbours' counts and shares take in part of that weight.", "These states are calculated without spin–orbit coupling, which would split W 5d.", "The remaining notes are on the crystal's structure and ground state.", "The gap in r²SCAN+U may be too narrow, but a U on Mo or W can also open a gap in a crystal that is really a metal.", "The magnetic orders were compared without spin–orbit coupling, which is strong on W, and can change which is lowest.", "r²SCAN+U can choose the wrong magnetic order, or give one to a crystal that really has none.", "With a U, an order of the d orbitals can distort a crystal far more than it really does."], "caution": "The crystal's structure or ground state is in some doubt; see the notes after the results.", "structure": {"cell": {"a": 8.39, "b": 8.449, "c": 8.468, "alpha": 60.9, "beta": 61.32, "gamma": 61.31}, "sites": [["Ni", "1a", 0, 0, 0], ["Ni", "1a", 0.4996, 0.4997, 0.496], ["V", "1a", 0.1444, 0.1406, 0.1404], ["V", "1a", 0.3575, 0.3603, 0.3605], ["V", "1a", 0.8582, 0.8624, 0.8593], ["W", "1a", 0.6446, 0.6441, 0.6432], ["P", "1a", 0.0514, 0.7552, 0.4542], ["P", "1a", 0.2468, 0.5449, 0.9619], ["P", "1a", 0.4538, 0.0492, 0.7524], ["P", "1a", 0.5463, 0.9628, 0.2471], ["P", "1a", 0.7545, 0.4547, 0.0491], ["P", "1a", 0.961, 0.2482, 0.5439], ["O", "1a", 0.0001, 0.8241, 0.6096], ["O", "1a", 0.0567, 0.9101, 0.2564], ["O", "1a", 0.0918, 0.7436, 0.9417], ["O", "1a", 0.111, 0.324, 0.506], ["O", "1a", 0.1888, 0.3869, 0.9909], ["O", "1a", 0.2463, 0.5954, 0.4414], ["O", "1a", 0.257, 0.0546, 0.9059], ["O", "1a", 0.3203, 0.5043, 0.1131], ["O", "1a", 0.3893, 0.9928, 0.1854], ["O", "1a", 0.4111, 0.5658, 0.7594], ["O", "1a", 0.4439, 0.244, 0.5909], ["O", "1a", 0.5008, 0.889, 0.6785], ["O", "1a", 0.5038, 0.1119, 0.3217], ["O", "1a", 0.5641, 0.7585, 0.4119], ["O", "1a", 0.5933, 0.4427, 0.2428], ["O", "1a", 0.6103, 0.0009, 0.8232], ["O", "1a", 0.6794, 0.5001, 0.8889], ["O", "1a", 0.7457, 0.9419, 0.094], ["O", "1a", 0.757, 0.4121, 0.5655], ["O", "1a", 0.8228, 0.6125, 0.9992], ["O", "1a", 0.8899, 0.6803, 0.4984], ["O", "1a", 0.9097, 0.2583, 0.0548], ["O", "1a", 0.9416, 0.0928, 0.7435], ["O", "1a", 0.992, 0.1922, 0.3863]], "relaxed_in": "r²SCAN+U (U = 2.4 eV on Ni, 1 eV on V and 3 eV on W)", "starting_structure": "a calculated one from the Materials Project"}, "values": {"filled_shells": {"Ni 3d": {"electrons_per_atom": 8.2, "centre_eV": -4.82, "lower_mark_eV": -7.3, "upper_mark_eV": -3.3}, "V 3d": {"electrons_per_atom": 3.1, "centre_eV": -2.44, "lower_mark_eV": -7.5, "upper_mark_eV": -0.1}, "W 5d": {"electrons_per_atom": 3.3, "centre_eV": -6.04, "lower_mark_eV": -10.4, "upper_mark_eV": -1.0}, "P 3p": {"electrons_per_atom": 1.0, "centre_eV": -7.05, "lower_mark_eV": -8.9, "upper_mark_eV": -4.1}, "O 2p": {"electrons_per_atom": 5.0, "centre_eV": -4.9, "lower_mark_eV": -8.6, "upper_mark_eV": -2.4}}, "shares_within_0.3_eV_of_the_valence_band_top_percent": {"V 3d": 74, "O 2p": 21, "P 3p": 1, "W 5d": 1, "the rest": 3}, "shares_within_0.3_eV_of_the_conduction_band_bottom_percent": {"W 5d": 34, "Ni 3d": 27, "V 3d": 18, "O 2p": 16, "P 3p": 2, "the rest": 4}, "shares_of_the_highest_filled_state_percent": {"V 3d": 70, "O 2p": 27, "P 3p": 1, "the rest": 2}, "shares_of_the_lowest_empty_state_percent": {"W 5d": 66, "O 2p": 24, "P 3p": 2, "V 3d": 2, "Ni 3d": 1, "the rest": 5}, "other_spins_edge_below_the_valence_band_top_eV": 0.06, "other_spins_edge_above_the_conduction_band_bottom_eV": 0.11, "top_and_bottom_have_opposite_spins": true}, "ground_state": {"method": "r²SCAN+U", "program": "our DFT code", "energy_above_hull_meV_per_atom": 36, "magnetic_order": "ferrimagnetic", "kind_of_order_is_decided_in_this_method": false}, "notes_on_the_results": {"notes": ["The remaining notes are on the crystal's structure and ground state.", "The crystal's structure is within 0.1 Å of space group R3.", "The crystal's relaxation began in space group R3 with 36 atoms in the primitive cell, and didn't keep that symmetry.", "The magnetic order is undecided, since the lowest states are too close to rank with confidence.", "The electrons with a U may settle in several states, and this is the lowest that a search found in this cell.", "The ground state's band edges weren't searched for again with spin–orbit coupling, so its gap with that may be too wide."]}, "run_times": {"this_property": ["Our DFT code, r²SCAN+U single point with density of states (36 atoms, 4×4×4 k-mesh, 8×8×8 k-mesh for the density of states, spin-polarised): 13 min on 16 vCPUs (AMD EPYC)."]}}